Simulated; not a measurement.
{"formula": "AgCuGa2Se4", "space_group": "I-4", "property": "elastic stiffness", "method": {"name": "r²SCAN, from the stresses under strains of about 1% with the atoms relaxed, at 0 K", "program": "dft", "known_error": "In our tests of r²SCAN on semiconductors and insulators without moments, the bulk modulus was typically 6% from the measured one (167 crystals), and the shear modulus 4%, mostly too high (57)."}, "notes": ["The constants are the independent ones, in Voigt's notation, with x along a and y in the plane of a and b.", "The first three moduli are a polycrystal's, as Hill's means of Reuss's and Voigt's bounds, and they give the sound speeds and the Debye temperature. The hydrostatic bulk modulus is a single crystal's, in the limit of zero pressure. The minimum conductivity is Cahill's estimate of what vibrations alone would carry in the same solid fully disordered, at high temperature, and isn't the crystal's.", "An elastically stable crystal can still have unstable vibrations.", "The remaining notes are on the crystal's structure and ground state.", "r²SCAN puts Cu's and Ag's filled d levels too high, so such a compound's gap is typically 0.6 to 1.1 eV too narrow, and can close."], "values": {"bulk_modulus_GPa": 63.6, "shear_modulus_GPa": 24.1, "young_modulus_GPa": 64.1, "poisson_ratio": 0.33, "elastically_stable": true, "elastic_constants_GPa": {"C11": 84.9, "C12": 52.7, "C13": 53.7, "C33": 82.0, "C44": 31.9, "C66": 34.4, "C16": 0.6}, "density_g_per_cm3": 5.58, "hydrostatic_bulk_modulus_GPa": 63.6, "bulk_modulus_bounds_GPa": [63.6, 63.6], "shear_modulus_bounds_GPa": [22.4, 25.8], "universal_anisotropy_index": 0.75, "bulk_over_shear_modulus": 2.64, "young_moduli_along_x_y_z_GPa": [43.5, 43.5, 40.1], "linear_compressibilities_along_x_y_z_per_TPa": [5.13, 5.13, 5.48], "longitudinal_sound_speed_km_per_s": 4.14, "transverse_sound_speed_km_per_s": 2.08, "mean_sound_speed_km_per_s": 2.33, "debye_temperature_K": 243, "minimum_lattice_thermal_conductivity_W_per_m_K": 0.57}, "structure": {"cell": {"a": 5.786, "c": 11.139}, "sites": [["Ag", "2a", 0, 0, 0], ["Cu", "2c", 0, 0.5, 0.25], ["Ga", "2b", 0, 0, 0.5], ["Ga", "2d", 0, 0.5, 0.75], ["Se", "8g", 0.2351, 0.2361, 0.3682]], "relaxed_in": "r²SCAN", "starting_structure": "a calculated one from the Materials Project"}, "ground_state": {"method": "r²SCAN", "program": "dft", "energy_above_hull_meV_per_atom": 11, "magnetic_order": "none"}, "run_times": {"this_property": ["r²SCAN relaxation in a fixed cell for the elastic constants, 5 runs (8 atoms, 300 k-points): from 37 s (5 steps) to 3.7 min (6 steps) on 16 vCPUs (AMD EPYC), summing to 6.8 min.", "r²SCAN single point for the elastic constants (8 atoms, 300 k-points): 15 s on 4 vCPUs (AMD EPYC).", "Together these used 1.8 vCPU-hours."]}}